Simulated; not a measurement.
{"material": "amorphous Bi₅₈Al₃₄Nb₈ oxide", "family": "optical oxide films and glasses", "design": {"base": "Bi", "second": "Nb", "second_percent": 8, "third": "Al", "third_percent": 34, "fourth": null, "fourth_percent": 0}, "nominal_atomic_percent": {"Al": 13.18, "Bi": 22.48, "Nb": 3.1, "O": 61.24}, "method": "One cell of this glass, which learned potentials quenched from the melt and DFT then relaxed. One cell's values scatter about the glass's. Springs kept the hot anions from pairing. So fast a quench leaves more disorder than a real glass has, and the composition may really crystallise or unmix. VASP then calculated the cells in r²SCAN+rVV10 at one k-point, without spin. A cell counts as relaxed if no force is over 0.15 eV/Å. A learned potential proposes how the ions follow a strain or a field, and directions in which it slides are pinned. That can leave one cell's modulus a fifth too high. The moduli are Voigt's averages, an upper bound. Neighbours are counted within 1.32 times the cation's usual distance to its three nearest anions, and their means are over the cations. The mean bond length averages each kind of bond's median. The formation energy is from the elements' crystals and molecules, whose runs had their own cutoff and k-meshes, with no correction. The electrons' responses are plain r²SCAN's. The spectrum is of independent electrons on a finer mesh, with the empty bands raised by HSE06's shift. Tauc's line is fitted where α is 30,000 to 200,000 per cm, and no gap is given where it ends well below the cells' lowest transitions. The index is at 633 nm, from ε∞ in a finite field, with that spectrum's dispersion.", "check_against_measurements": {"summary": "Against measurements on dense films and bulk glasses of oxides and oxynitrides, this method's mean error, and its root-mean-square error in a change, were: density 1% low and 5% (45 cases); Young's modulus 18% low and 21% (29 cases); index 1% high and 3% (34 cases); dielectric constant κ 3% low and 37% (76 cases); Tauc gap 13% low and 23% (31 cases, and 1 with no value). Over amorphous materials of all sorts, they were 1% high and 2% for 50 bond lengths, and 1% high and 13% for 53 coordination numbers. No formation energy or thermal conductivity was compared.", "properties": {"density": {"bar": "met", "least_change_taken_as_resolved": "12%"}, "Young's modulus": {"bar": "missed, with an error in a change of 21% (23% among films), against a bar of 11% and 64% for predicting no change", "least_change_taken_as_resolved": "26%"}, "refractive index": {"bar": "missed, with an error in a change of 4.1% among films, against a bar of 3.5% and 19% for predicting no change", "least_change_taken_as_resolved": "7%"}, "dielectric constant κ": {"bar": "missed, with an error in a change of 37% (45% among films), against a bar of 15% and 90% for predicting no change", "least_change_taken_as_resolved": "57%"}, "Tauc gap": {"bar": "missed, with an error in a change of 23%, against a bar of 9% and 39% for predicting no change", "least_change_taken_as_resolved": "26%"}, "mean bond length": {"bar": "missed, with an error in a change of 2.7% among films, against a bar of 2% and 22% for predicting no change", "least_change_taken_as_resolved": "4%"}, "mean coordination number": {"bar": "missed, with an error in a change of 13% (15% among films), against a bar of 10% and 69% for predicting no change", "least_change_taken_as_resolved": "17%"}}}, "atoms_in_the_cell": {"Al": 13, "Bi": 22, "Nb": 3, "O": 60}, "density_g_per_cm3": 6.63, "youngs_modulus_gpa": 56.81, "mean_coordination": 4.816, "mean_bond_length_angstrom": 2.112, "formation_energy_ev_per_atom": -2.102, "bulk_modulus_gpa": 47.189, "shear_modulus_gpa": 21.861, "failures": [], "structure_from_the_learned_potential": {"cubic_cell_side_angstrom": 11.606, "positions_angstrom": {"Al": [[10.055, 3.812, 2.716], [10.98, 8.361, 8.057], [4.408, 9.727, 6.709], [3.991, 1.167, 8.569], [3.089, 3.145, 6.043], [0.348, 2.67, 4.075], [8.734, 7.227, 6.174], [10.488, 6.644, 3.498], [10.907, 9.746, 10.968], [8.716, 9.908, 6.064], [0.627, 8.7, 2.122], [6.718, 4.803, 7.035], [1.783, 10.575, 8.28]], "Bi": [[3.065, 7.818, 3.771], [10.558, 0.485, 8.272], [5.147, 4.703, 3.66], [5.261, 6.31, 10.121], [1.544, 5.241, 1.884], [6.636, 0.803, 6.159], [11.265, 4.064, 10.202], [6.203, 9.462, 4.225], [0.845, 10.682, 5.424], [6.73, 10.39, 9.154], [0.543, 0.787, 0.493], [3.99, 6.475, 6.923], [9.464, 6.366, 0.407], [0.851, 5.613, 5.969], [6.45, 2.762, 9.521], [9.601, 0.806, 4.227], [9.59, 3.544, 6.756], [8.858, 1.778, 0.358], [3.434, 10.183, 11.069], [1.459, 7.214, 9.897], [3.588, 1.572, 3.191], [9.187, 10.009, 1.968]], "Nb": [[5.785, 0.32, 1.068], [3.894, 2.955, 0.092], [5.934, 8.138, 1.203]], "O": [[11.384, 11.362, 10.345], [10.946, 8.438, 9.822], [4.611, 8.248, 11.311], [7.518, 3.217, 7.067], [7.834, 10.933, 7.276], [5.403, 11.11, 10.807], [2.196, 7.213, 5.779], [0.364, 6.855, 8.004], [7.638, 0.022, 1.261], [9.292, 4.623, 10.779], [3.915, 3.338, 2.065], [10.314, 2.65, 8.637], [5.222, 10.923, 5.696], [2.754, 4.728, 6.787], [1.203, 9.388, 3.642], [10.282, 3.295, 4.422], [8.793, 2.829, 2.08], [8.021, 5.92, 7.007], [1.869, 7.477, 1.799], [11.557, 5.617, 0.364], [0.901, 0.552, 7.678], [2.772, 10.176, 6.872], [5.526, 0.923, 2.903], [4.697, 8.376, 5.576], [1.579, 3.154, 5.131], [10.218, 10.569, 5.323], [3.001, 11.533, 9.307], [9.28, 9.59, 11.589], [7.766, 8.504, 5.384], [9.571, 5.489, 2.47], [0.279, 9.749, 7.551], [0.191, 3.363, 2.434], [5.536, 5.183, 5.787], [2.152, 3.197, 11.391], [7.512, 8.704, 2.155], [3.3, 6.424, 9.15], [10.021, 6.693, 5.146], [4.363, 2.418, 9.783], [10.985, 2.43, 11.409], [3.305, 5.636, 3.803], [2.121, 9.2, 9.538], [7.762, 10.99, 4.744], [0.412, 9.765, 0.751], [5.155, 7.26, 2.586], [5.228, 9.384, 8.228], [0.179, 0.924, 4.059], [9.563, 1.472, 6.28], [6.127, 2.057, 0.166], [3.767, 1.028, 0.824], [5.83, 4.636, 8.575], [4.695, 4.666, 11.357], [4.301, 2.976, 4.691], [5.823, 0.747, 8.371], [3.624, 1.886, 7.073], [10.608, 8.016, 2.4], [9.449, 8.531, 7.198], [0.493, 5.911, 3.663], [10.284, 0.496, 1.367], [5.264, 10.071, 1.573], [6.888, 6.859, 0.214]]}}, "structure_relaxed_by_dft": {"cubic_cell_side_angstrom": 11.572, "positions_angstrom": {"Al": [[10.042, 3.812, 2.704], [10.939, 8.321, 8.033], [4.393, 9.706, 6.691], [3.978, 1.158, 8.55], [3.114, 3.147, 6.022], [0.36, 2.659, 4.066], [8.705, 7.211, 6.158], [10.465, 6.642, 3.483], [10.876, 9.722, 10.926], [8.682, 9.882, 6.036], [0.642, 8.673, 2.092], [6.681, 4.793, 6.995], [1.773, 10.548, 8.282]], "Bi": [[3.044, 7.825, 3.772], [10.499, 0.472, 8.233], [5.12, 4.719, 3.593], [5.259, 6.29, 10.088], [1.58, 5.229, 1.877], [6.618, 0.833, 6.135], [11.242, 4.063, 10.177], [6.176, 9.462, 4.184], [0.844, 10.662, 5.442], [6.72, 10.357, 9.134], [0.567, 0.779, 0.498], [3.99, 6.482, 6.914], [9.414, 6.366, 0.387], [0.852, 5.592, 5.942], [6.453, 2.754, 9.487], [9.569, 0.813, 4.193], [9.554, 3.546, 6.748], [8.84, 1.774, 0.345], [3.418, 10.137, 11.067], [1.443, 7.178, 9.894], [3.561, 1.566, 3.208], [9.176, 9.977, 1.974]], "Nb": [[5.774, 0.307, 1.076], [3.866, 2.947, 0.077], [5.915, 8.079, 1.217]], "O": [[11.356, 11.333, 10.298], [10.909, 8.39, 9.801], [4.6, 8.188, 11.295], [7.463, 3.199, 7.043], [7.814, 10.913, 7.249], [5.394, 11.048, 10.789], [2.184, 7.222, 5.768], [0.344, 6.805, 7.973], [7.623, 0.006, 1.263], [9.235, 4.587, 10.754], [3.87, 3.34, 2.065], [10.243, 2.628, 8.627], [5.195, 10.906, 5.687], [2.762, 4.724, 6.758], [1.219, 9.346, 3.616], [10.262, 3.294, 4.419], [8.77, 2.825, 2.087], [8.009, 5.889, 6.993], [1.88, 7.464, 1.738], [11.517, 5.593, 0.34], [0.897, 0.55, 7.62], [2.762, 10.164, 6.869], [5.514, 0.885, 2.916], [4.651, 8.36, 5.549], [1.613, 3.136, 5.097], [10.188, 10.534, 5.302], [2.975, 11.513, 9.304], [9.245, 9.549, 11.541], [7.734, 8.475, 5.36], [9.552, 5.487, 2.462], [0.273, 9.717, 7.549], [0.211, 3.357, 2.431], [5.528, 5.221, 5.737], [2.123, 3.208, 11.34], [7.477, 8.688, 2.183], [3.295, 6.384, 9.139], [10.002, 6.688, 5.133], [4.343, 2.408, 9.761], [10.955, 2.42, 11.392], [3.243, 5.609, 3.77], [2.108, 9.173, 9.524], [7.738, 10.968, 4.715], [0.42, 9.76, 0.736], [5.162, 7.182, 2.612], [5.209, 9.326, 8.209], [0.196, 0.916, 4.046], [9.516, 1.463, 6.263], [6.133, 2.031, 0.153], [3.757, 1.03, 0.831], [5.795, 4.635, 8.533], [4.701, 4.654, 11.351], [4.335, 2.974, 4.686], [5.814, 0.747, 8.36], [3.64, 1.886, 7.052], [10.584, 8.002, 2.37], [9.407, 8.513, 7.184], [0.508, 5.929, 3.647], [10.26, 0.486, 1.389], [5.237, 10.017, 1.581], [6.912, 6.825, 0.237]]}}, "run_times": ["melt and quench on the learned potential PET-MAD-S 1.6 (with VASP's single points, to correct its pressure), 6 runs (98 atoms): 6,101 to 6,553 s each on 4 vCPUs (AMD EPYC).", "r²SCAN+rVV10 relaxation in VASP, 6 runs (98 atoms): 344 to 1,333 s each on 16 vCPUs (AMD EPYC, Intel Xeon).", "r²SCAN response to a field in VASP, 4 runs (98 atoms): 1,133 to 5,051 s each on 16 vCPUs (AMD EPYC).", "r²SCAN response to a field in VASP (again, by damped steps, as the Born charges had missed their sum rule), 3 runs (98 atoms): 1,976 to 2,586 s each on 16 vCPUs (AMD EPYC).", "r²SCAN+rVV10 force constants in VASP, 2 runs (98 atoms): 349 to 490 s each on 16 vCPUs (AMD EPYC, Intel Xeon).", "r²SCAN+rVV10 elastic constants in VASP, 6 runs (98 atoms): 579 to 1,437 s each on 16 vCPUs (AMD EPYC, Intel Xeon).", "HSE06 levels in VASP, 4 runs (98 atoms): 150 to 254 s each on 16 vCPUs (AMD EPYC).", "r²SCAN optical spectrum in VASP, 4 runs (98 atoms): 551 to 738 s each on 16 vCPUs (AMD EPYC, Intel Xeon).", "r²SCAN response to a field in VASP (again, by damped steps, as the Born charges had missed their sum rule), with no result: 3,297 s on 16 vCPUs (AMD EPYC)."]}